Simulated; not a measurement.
{"material": "amorphous P₀.₇Si₀.₃O₂.₃₅ on Ge", "family": "amorphous insulators on silicon, germanium and other cubic channels", "design": {"channel": "Ge", "host": "P", "guest": "Si", "share": 0.3, "nitrogen": 0}, "what": "one periodic stack of amorphous P₀.₇Si₀.₃O₂.₃₅ and Ge(001), with two interfaces", "formula": "Ge88O110P28Si12", "method": "A stack is periodic, with two abrupt interfaces on Ge(001), and has no native oxide, interlayer, hydrogen or fixed charge. The insulator has just enough extra anions to take the electrons of the faces' cut bonds. The insulator was melted and quenched between the faces by the learned potential PET-MAD, with every mass set to 25 u, under restraints that keep the channel whole, its back bonds free of anions, the anions apart and the film unpolarised. Then r²SCAN relaxed it for up to about eight steps at one k-point, with the channel's inner planes held, and lined up the two sides by the potentials at their atoms. The insulator's edges are medians over 5 cells of the glass alone, which PET-MAD quenched and r²SCAN relaxed. They are from PBE0 with 1/ε∞ of exact exchange, in one snapshot of PET-MAD's zero-point and 300 K vibrations. The channel's edges are HSE06's at r²SCAN's lattice, with the valence edge raised as spin–orbit coupling raises r²SCAN's. The code is our DFT code, but for the channel's lattice and spin–orbit shift and the glass's ε∞, which are VASP's.", "check_against_measurements": {"summary": "This method failed its check, against internal photoemission from one group on 12 channels and photoemission from seven groups on silicon. Between channels, a change in the insulator's conduction edge over the channel's valence edge was 0.68 eV off (root mean square), where 0.5 was allowed and predicting no change gives 0.70. A change of insulator was 0.69 eV off for electrons, against 0.64, and 0.87 for holes, against 0.92. Without silica, both were about twice as far off as predicting no change. Against internal photoemission, the conduction edges of insulators other than silica lay 0.5 eV too low on silicon, on average, and 0.5 eV too high on germanium. Barriers for holes were 0.7 eV too high on average, and Al₂O₃'s and HfO₂'s on silicon 0.9 to 2.3 eV too high. Nine of the alloy channels weren't compared, SiGe among them. The channel's gap, which the barrier for electrons subtracts, is unchecked, as are the density, the permittivity and the bonds.", "properties": {}}, "caveats": ["The potential feels no long-range field, and it sets where the ions near the interface end up, and so the interface's dipole. Melting eight pairs again in r²SCAN moved their mean barriers by up to 0.7 eV, and the standard errors leave that out.", "A stack has a gap if r²SCAN gives it over 0.3 eV at its one k-point. The others are averaged in, and the mean is unsound if they are the majority.", "By our own rule, a cell is partly crystallised if its cations' strongest Bragg peak is over half a perfect crystal's. Glassy ones have 0.15 to 0.4 of it, and some lie between.", "The hybrid's gaps of these glasses can miss those of real films by about 2 eV either way. Silica's is 9.9 eV against a measured 8.9 (Afanas'ev and Stesmans, 2000)."], "this_stack": {"electron_barrier_ev": null, "hole_barrier_ev": null, "r2scan_gap_at_one_k_point_ev": 0.259}, "mean_of_all_stacks": {"electron_barrier_ev": null, "hole_barrier_ev": null, "percent_with_a_gap": 30.0}, "partly_crystallised": false, "strongest_bragg_peak_of_the_cations": 0.194, "mean_atom_of_the_channel_faces": {"bonds_to_insulator_anions": 2.375, "bonds_to_insulator_cations": 0.0, "bonds_along_the_face": 0.0, "share_with_under_four_bonds": 0.0}, "largest_force_left_ev_angstrom": 0.36, "quench_ps": 14.1, "structure_from_learned_potential": {"lattice_angstrom": [[11.361, 0.0, 0.0], [0.0, 11.361, 0.0], [0.0, 0.0, 35.439]], "sites_fractional": [["Ge", 0.9844, 0.0174, 0.3919], ["Ge", 0.198, 0.2187, 0.4023], ["Ge", 0.0322, 0.5081, 0.3893], ["Ge", 0.1949, 0.7352, 0.4133], ["Ge", 0.5102, 0.018, 0.3951], ["Ge", 0.6751, 0.231, 0.4349], ["Ge", 0.5119, 0.5142, 0.3987], ["Ge", 0.7959, 0.7937, 0.4024], ["Ge", 0.1301, 0.3606, 0.3533], ["Ge", 0.3672, 0.1378, 0.3609], ["Ge", 0.1242, 0.8795, 0.3612], ["Ge", 0.3674, 0.6413, 0.3634], ["Ge", 0.6501, 0.3651, 0.3697], ["Ge", 0.8466, 0.1515, 0.3595], ["Ge", 0.6311, 0.8723, 0.3615], ["Ge", 0.8807, 0.634, 0.3616], ["Ge", 0.9932, 0.2438, 0.3182], ["Ge", 0.2546, 0.0014, 0.3215], ["Ge", 0.0043, 0.7524, 0.3202], ["Ge", 0.2592, 0.5024, 0.3208], ["Ge", 0.5058, 0.2604, 0.3232], ["Ge", 0.7498, 0.0017, 0.3204], ["Ge", 0.5014, 0.7485, 0.3215], ["Ge", 0.7528, 0.5, 0.3235], ["Ge", 0.125, 0.125, 0.2805], ["Ge", 0.375, 0.375, 0.2805], ["Ge", 0.125, 0.625, 0.2805], ["Ge", 0.375, 0.875, 0.2805], ["Ge", 0.625, 0.125, 0.2805], ["Ge", 0.875, 0.375, 0.2805], ["Ge", 0.625, 0.625, 0.2805], ["Ge", 0.875, 0.875, 0.2805], ["Ge", 0.0, 0.0, 0.2404], ["Ge", 0.25, 0.25, 0.2404], ["Ge", 0.0, 0.5, 0.2404], ["Ge", 0.25, 0.75, 0.2404], ["Ge", 0.5, 0.0, 0.2404], ["Ge", 0.75, 0.25, 0.2404], ["Ge", 0.5, 0.5, 0.2404], ["Ge", 0.75, 0.75, 0.2404], ["Ge", 0.125, 0.375, 0.2004], ["Ge", 0.375, 0.125, 0.2004], ["Ge", 0.125, 0.875, 0.2004], ["Ge", 0.375, 0.625, 0.2004], ["Ge", 0.625, 0.375, 0.2004], ["Ge", 0.875, 0.125, 0.2004], ["Ge", 0.625, 0.875, 0.2004], ["Ge", 0.875, 0.625, 0.2004], ["Ge", 0.0, 0.25, 0.1603], ["Ge", 0.25, 0.0, 0.1603], ["Ge", 0.0, 0.75, 0.1603], ["Ge", 0.25, 0.5, 0.1603], ["Ge", 0.5, 0.25, 0.1603], ["Ge", 0.75, 0.0, 0.1603], ["Ge", 0.5, 0.75, 0.1603], ["Ge", 0.75, 0.5, 0.1603], ["Ge", 0.125, 0.125, 0.1202], ["Ge", 0.375, 0.375, 0.1202], ["Ge", 0.125, 0.625, 0.1202], ["Ge", 0.375, 0.875, 0.1202], ["Ge", 0.625, 0.125, 0.1202], ["Ge", 0.875, 0.375, 0.1202], ["Ge", 0.625, 0.625, 0.1202], ["Ge", 0.875, 0.875, 0.1202], ["Ge", 0.9971, 0.0028, 0.0796], ["Ge", 0.2518, 0.2489, 0.0762], ["Ge", 0.0075, 0.4889, 0.0814], ["Ge", 0.2533, 0.7501, 0.0814], ["Ge", 0.5048, 0.998, 0.0806], ["Ge", 0.7553, 0.2463, 0.0806], ["Ge", 0.5056, 0.4968, 0.0793], ["Ge", 0.7521, 0.7482, 0.079], ["Ge", 0.1288, 0.3787, 0.0343], ["Ge", 0.381, 0.1157, 0.0388], ["Ge", 0.1276, 0.8735, 0.043], ["Ge", 0.3855, 0.6341, 0.0418], ["Ge", 0.6134, 0.3525, 0.0404], ["Ge", 0.9026, 0.1516, 0.0389], ["Ge", 0.6378, 0.8879, 0.0394], ["Ge", 0.8758, 0.6053, 0.0445], ["Ge", 0.011, 0.3315, 0.9766], ["Ge", 0.2733, 0.9694, 0.0018], ["Ge", 0.0173, 0.7221, 0.0103], ["Ge", 0.2353, 0.5423, 0.0027], ["Ge", 0.5013, 0.1862, 0.9856], ["Ge", 0.751, 0.0423, 0.003], ["Ge", 0.4933, 0.7767, 0.0017], ["Ge", 0.7627, 0.4654, 0.0047], ["O", 0.6942, 0.6726, 0.9074], ["O", 0.7374, 0.4383, 0.7552], ["P", 0.7323, 0.0223, 0.8599], ["O", 0.7894, 0.9714, 0.9602], ["P", 0.852, 0.8234, 0.8173], ["O", 0.0594, 0.8617, 0.758], ["O", 0.8512, 0.4469, 0.4829], ["O", 0.9132, 0.7868, 0.9802], ["O", 0.8939, 0.9083, 0.417], ["O", 0.5913, 0.4467, 0.5316], ["O", 0.5532, 0.2311, 0.8765], ["O", 0.4179, 0.652, 0.5055], ["P", 0.5857, 0.5247, 0.6771], ["O", 0.2072, 0.8408, 0.809], ["O", 0.7272, 0.5404, 0.6783], ["O", 0.5561, 0.5174, 0.7202], ["O", 0.4523, 0.6098, 0.5724], ["O", 0.8972, 0.5068, 0.5461], ["P", 0.6202, 0.7032, 0.4573], ["O", 0.5689, 0.7195, 0.9616], ["Si", 0.8256, 0.6988, 0.8921], ["O", 0.1042, 0.5084, 0.6793], ["O", 0.1189, 0.8697, 0.5129], ["O", 0.6604, 0.0148, 0.5361], ["O", 0.5245, 0.261, 0.8048], ["O", 0.3173, 0.0934, 0.7053], ["P", 0.3467, 0.1254, 0.6624], ["P", 0.0879, 0.7845, 0.7945], ["O", 0.0783, 0.6187, 0.576], ["O", 0.1712, 0.2709, 0.8493], ["Si", 0.5953, 0.9213, 0.5655], ["Si", 0.4675, 0.33, 0.636], ["O", 0.3744, 0.2621, 0.664], ["O", 0.816, 0.9512, 0.8323], ["O", 0.1978, 0.6574, 0.5024], ["O", 0.6906, 0.0831, 0.6352], ["O", 0.8136, 0.7298, 0.847], ["P", 0.3543, 0.5206, 0.5816], ["O", 0.7586, 0.698, 0.631], ["P", 0.3132, 0.6243, 0.4806], ["O", 0.219, 0.0444, 0.962], ["O", 0.2295, 0.3002, 0.444], ["O", 0.083, 0.7584, 0.4504], ["P", 0.0603, 0.6265, 0.6755], ["O", 0.9572, 0.2599, 0.8348], ["P", 0.8219, 0.5835, 0.6492], ["O", 0.1276, 0.6415, 0.9847], ["O", 0.6939, 0.1215, 0.4755], ["P", 0.745, 0.7285, 0.5881], ["O", 0.5229, 0.0079, 0.5937], ["O", 0.5808, 0.2226, 0.5271], ["O", 0.0943, 0.716, 0.7081], ["P", 0.0988, 0.7589, 0.494], ["P", 0.0667, 0.8532, 0.7135], ["O", 0.9887, 0.686, 0.509], ["O", 0.4908, 0.0451, 0.4968], ["O", 0.3965, 0.9561, 0.8185], ["O", 0.017, 0.9619, 0.9449], ["O", 0.571, 0.5843, 0.441], ["P", 0.1723, 0.6843, 0.6011], ["Si", 0.9622, 0.4535, 0.8996], ["O", 0.2626, 0.0864, 0.6346], ["O", 0.4695, 0.1361, 0.9393], ["O", 0.5255, 0.615, 0.6556], ["Si", 0.4353, 0.2074, 0.9017], ["O", 0.4301, 0.3961, 0.4182], ["O", 0.1196, 0.1047, 0.8976], ["O", 0.0199, 0.1859, 0.9599], ["O", 0.4136, 0.9851, 0.4345], ["O", 0.5191, 0.8188, 0.5472], ["O", 0.8151, 0.7989, 0.7791], ["P", 0.3019, 0.9678, 0.725], ["O", 0.3823, 0.8713, 0.9828], ["O", 0.9927, 0.8371, 0.8231], ["Si", 0.8978, 0.8873, 0.9484], ["O", 0.5283, 0.223, 0.6118], ["O", 0.0895, 0.1127, 0.4161], ["P", 0.6023, 0.2244, 0.8349], ["P", 0.069, 0.3458, 0.831], ["P", 0.3457, 0.3638, 0.9561], ["P", 0.8601, 0.4056, 0.4406], ["O", 0.0363, 0.4265, 0.9374], ["O", 0.3166, 0.7104, 0.4465], ["O", 0.5395, 0.5234, 0.9268], ["P", 0.5576, 0.3502, 0.5066], ["O", 0.992, 0.422, 0.431], ["O", 0.4294, 0.1977, 0.4488], ["O", 0.408, 0.4236, 0.608], ["O", 0.6357, 0.1078, 0.4066], ["O", 0.6487, 0.0909, 0.8311], ["O", 0.2512, 0.0099, 0.7646], ["O", 0.6728, 0.9522, 0.8881], ["P", 0.5677, 0.0955, 0.6255], ["O", 0.4246, 0.3482, 0.4973], ["O", 0.2727, 0.0701, 0.4837], ["O", 0.1884, 0.9162, 0.7043], ["O", 0.8314, 0.2708, 0.4391], ["O", 0.9185, 0.6422, 0.6751], ["O", 0.466, 0.3428, 0.9777], ["O", 0.477, 0.07, 0.6589], ["P", 0.3869, 0.0791, 0.4656], ["P", 0.6235, 0.6106, 0.9402], ["O", 0.7824, 0.4756, 0.4154], ["P", 0.2751, 0.9643, 0.8067], ["O", 0.8375, 0.2915, 0.5349], ["O", 0.7214, 0.295, 0.8381], ["O", 0.3113, 0.4956, 0.9596], ["P", 0.9039, 0.3921, 0.5215], ["O", 0.102, 0.7003, 0.6398], ["O", 0.6528, 0.1571, 0.9886], ["Si", 0.9617, 0.6315, 0.5503], ["O", 0.6578, 0.6519, 0.5681], ["O", 0.9069, 0.5845, 0.8989], ["O", 0.4026, 0.8904, 0.7254], ["O", 0.2524, 0.2863, 0.9725], ["O", 0.0914, 0.3866, 0.7932], ["Si", 0.096, 0.0791, 0.9419], ["O", 0.1905, 0.0477, 0.8291], ["O", 0.8696, 0.7223, 0.5712], ["O", 0.8605, 0.3519, 0.8947], ["O", 0.7076, 0.8588, 0.5876], ["O", 0.5664, 0.3953, 0.6621], ["O", 0.9679, 0.8995, 0.6929], ["O", 0.0457, 0.4432, 0.862], ["O", 0.3411, 0.139, 0.8766], ["O", 0.0382, 0.3759, 0.5122], ["O", 0.6249, 0.3428, 0.4685], ["O", 0.8634, 0.5007, 0.6212], ["O", 0.8588, 0.3573, 0.9856], ["O", 0.2668, 0.5854, 0.6108], ["Si", 0.532, 0.675, 0.5372], ["O", 0.5539, 0.808, 0.4452], ["O", 0.8806, 0.8168, 0.9094], ["O", 0.8172, 0.1228, 0.8751], ["P", 0.6222, 0.4911, 0.7618], ["P", 0.6094, 0.1026, 0.5074], ["O", 0.7255, 0.5622, 0.9661], ["Si", 0.2059, 0.1409, 0.8639], ["O", 0.1576, 0.5871, 0.404], ["P", 0.1431, 0.2971, 0.5368], ["O", 0.3034, 0.4982, 0.4676], ["O", 0.289, 0.4731, 0.5495], ["O", 0.1012, 0.2855, 0.5755], ["O", 0.7539, 0.7171, 0.445], ["Si", 0.8407, 0.259, 0.8612], ["O", 0.6304, 0.6794, 0.5008], ["O", 0.0906, 0.6582, 0.7912], ["Si", 0.3574, 0.3554, 0.4552], ["O", 0.2199, 0.7934, 0.5868], ["O", 0.3739, 0.3348, 0.9139]]}, "structure_after_r2scan": {"lattice_angstrom": [[11.361, 0.0, 0.0], [0.0, 11.361, 0.0], [0.0, 0.0, 35.439]], "sites_fractional": [["Ge", 0.9755, 0.0162, 0.3933], ["Ge", 0.1955, 0.2129, 0.4055], ["Ge", 0.021, 0.4964, 0.3905], ["Ge", 0.191, 0.7254, 0.4119], ["Ge", 0.5232, 0.0178, 0.3909], ["Ge", 0.646, 0.2019, 0.4455], ["Ge", 0.5101, 0.5104, 0.4006], ["Ge", 0.7926, 0.7855, 0.4042], ["Ge", 0.1297, 0.3564, 0.3553], ["Ge", 0.3671, 0.1331, 0.3625], ["Ge", 0.1174, 0.8782, 0.3616], ["Ge", 0.3675, 0.6364, 0.3631], ["Ge", 0.6422, 0.3674, 0.3639], ["Ge", 0.8417, 0.1526, 0.3602], ["Ge", 0.6357, 0.8664, 0.3607], ["Ge", 0.8781, 0.6296, 0.3625], ["Ge", 0.9912, 0.2425, 0.3188], ["Ge", 0.2515, 0.9999, 0.3219], ["Ge", 0.0008, 0.7492, 0.3204], ["Ge", 0.2562, 0.4995, 0.3212], ["Ge", 0.5001, 0.2566, 0.3219], ["Ge", 0.7511, 0.0013, 0.32], ["Ge", 0.4993, 0.7472, 0.3212], ["Ge", 0.7499, 0.502, 0.322], ["Ge", 0.125, 0.125, 0.2805], ["Ge", 0.375, 0.375, 0.2805], ["Ge", 0.125, 0.625, 0.2805], ["Ge", 0.375, 0.875, 0.2805], ["Ge", 0.625, 0.125, 0.2805], ["Ge", 0.875, 0.375, 0.2805], ["Ge", 0.625, 0.625, 0.2805], ["Ge", 0.875, 0.875, 0.2805], ["Ge", 0.0, 0.0, 0.2404], ["Ge", 0.25, 0.25, 0.2404], ["Ge", 0.0, 0.5, 0.2404], ["Ge", 0.25, 0.75, 0.2404], ["Ge", 0.5, 0.0, 0.2404], ["Ge", 0.75, 0.25, 0.2404], ["Ge", 0.5, 0.5, 0.2404], ["Ge", 0.75, 0.75, 0.2404], ["Ge", 0.125, 0.375, 0.2004], ["Ge", 0.375, 0.125, 0.2004], ["Ge", 0.125, 0.875, 0.2004], ["Ge", 0.375, 0.625, 0.2004], ["Ge", 0.625, 0.375, 0.2004], ["Ge", 0.875, 0.125, 0.2004], ["Ge", 0.625, 0.875, 0.2004], ["Ge", 0.875, 0.625, 0.2004], ["Ge", 0.0, 0.25, 0.1603], ["Ge", 0.25, 0.0, 0.1603], ["Ge", 0.0, 0.75, 0.1603], ["Ge", 0.25, 0.5, 0.1603], ["Ge", 0.5, 0.25, 0.1603], ["Ge", 0.75, 0.0, 0.1603], ["Ge", 0.5, 0.75, 0.1603], ["Ge", 0.75, 0.5, 0.1603], ["Ge", 0.125, 0.125, 0.1202], ["Ge", 0.375, 0.375, 0.1202], ["Ge", 0.125, 0.625, 0.1202], ["Ge", 0.375, 0.875, 0.1202], ["Ge", 0.625, 0.125, 0.1202], ["Ge", 0.875, 0.375, 0.1202], ["Ge", 0.625, 0.625, 0.1202], ["Ge", 0.875, 0.875, 0.1202], ["Ge", 0.9927, 0.0063, 0.0799], ["Ge", 0.2483, 0.2513, 0.076], ["Ge", 0.0048, 0.4917, 0.0814], ["Ge", 0.2505, 0.7523, 0.0822], ["Ge", 0.5026, 0.9973, 0.08], ["Ge", 0.756, 0.2406, 0.0801], ["Ge", 0.4952, 0.5029, 0.08], ["Ge", 0.7475, 0.7523, 0.0794], ["Ge", 0.1201, 0.3785, 0.0339], ["Ge", 0.3732, 0.1129, 0.0386], ["Ge", 0.1226, 0.8753, 0.0441], ["Ge", 0.3787, 0.638, 0.0413], ["Ge", 0.6321, 0.3784, 0.0454], ["Ge", 0.9035, 0.1538, 0.037], ["Ge", 0.6318, 0.8848, 0.0373], ["Ge", 0.8784, 0.6176, 0.0455], ["Ge", 0.0014, 0.3366, 0.9762], ["Ge", 0.2612, 0.9713, 0.0021], ["Ge", 0.02, 0.7269, 0.0089], ["Ge", 0.2304, 0.5405, 0.0043], ["Ge", 0.493, 0.1743, 0.9845], ["Ge", 0.7474, 0.0405, 0.004], ["Ge", 0.4801, 0.7792, 0.0005], ["Ge", 0.7676, 0.4845, 0.005], ["O", 0.6761, 0.6719, 0.9096], ["O", 0.7304, 0.4367, 0.7567], ["P", 0.7067, 0.0262, 0.8591], ["O", 0.783, 0.9686, 0.9607], ["P", 0.812, 0.8151, 0.8169], ["O", 0.0086, 0.8731, 0.7553], ["O", 0.842, 0.4355, 0.4817], ["O", 0.9295, 0.7918, 0.975], ["O", 0.8839, 0.9067, 0.418], ["O", 0.5562, 0.4387, 0.5335], ["O", 0.5456, 0.2442, 0.8757], ["O", 0.4151, 0.6533, 0.5071], ["P", 0.5891, 0.5186, 0.6754], ["O", 0.162, 0.8507, 0.8052], ["O", 0.7316, 0.5219, 0.6758], ["O", 0.5581, 0.52, 0.7183], ["O", 0.4424, 0.6035, 0.5742], ["O", 0.8916, 0.4992, 0.5441], ["P", 0.6227, 0.6957, 0.4612], ["O", 0.527, 0.7082, 0.9577], ["Si", 0.8056, 0.6954, 0.8926], ["O", 0.1256, 0.5304, 0.6886], ["O", 0.0631, 0.878, 0.5154], ["O", 0.6306, 0.0177, 0.5469], ["O", 0.5135, 0.2753, 0.804], ["O", 0.275, 0.111, 0.706], ["P", 0.3223, 0.1343, 0.6643], ["P", 0.0455, 0.791, 0.79], ["O", 0.0721, 0.6131, 0.5738], ["O", 0.1643, 0.2793, 0.8437], ["Si", 0.5822, 0.909, 0.574], ["Si", 0.4601, 0.3232, 0.6374], ["O", 0.3601, 0.268, 0.666], ["O", 0.7757, 0.9426, 0.8311], ["O", 0.2034, 0.7027, 0.5072], ["O", 0.6673, 0.0689, 0.6487], ["O", 0.7824, 0.7221, 0.8475], ["P", 0.3468, 0.511, 0.5822], ["O", 0.7711, 0.6884, 0.6313], ["P", 0.3046, 0.6452, 0.4841], ["O", 0.198, 0.0414, 0.9626], ["O", 0.2169, 0.3072, 0.4459], ["O", 0.0876, 0.7753, 0.4509], ["P", 0.0616, 0.6345, 0.6781], ["O", 0.9484, 0.2575, 0.8337], ["P", 0.8306, 0.5718, 0.6496], ["O", 0.1264, 0.6395, 0.9843], ["O", 0.6779, 0.1029, 0.4849], ["P", 0.7443, 0.7187, 0.5891], ["O", 0.5093, 0.983, 0.6055], ["O", 0.5421, 0.2147, 0.5286], ["O", 0.0827, 0.746, 0.7042], ["P", 0.0826, 0.771, 0.4942], ["P", 0.0164, 0.8681, 0.7106], ["O", 0.9906, 0.6693, 0.5055], ["O", 0.4721, 0.0239, 0.4999], ["O", 0.3619, 0.9499, 0.8107], ["O", 0.9993, 0.9752, 0.9338], ["O", 0.5655, 0.5831, 0.4428], ["P", 0.1643, 0.6742, 0.6005], ["Si", 0.9497, 0.4517, 0.8988], ["O", 0.2462, 0.0986, 0.6337], ["O", 0.4636, 0.134, 0.937], ["O", 0.5367, 0.6102, 0.6524], ["Si", 0.4292, 0.2127, 0.9009], ["O", 0.405, 0.4162, 0.4226], ["O", 0.1197, 0.135, 0.8991], ["O", 0.004, 0.1897, 0.96], ["O", 0.4341, 0.9694, 0.4311], ["O", 0.5142, 0.8093, 0.5517], ["O", 0.7711, 0.7862, 0.7794], ["P", 0.2385, 0.9872, 0.7232], ["O", 0.3693, 0.8743, 0.9824], ["O", 0.9529, 0.8326, 0.8208], ["Si", 0.8917, 0.8912, 0.9451], ["O", 0.5156, 0.2056, 0.6169], ["O", 0.0789, 0.1134, 0.417], ["P", 0.5906, 0.2346, 0.8338], ["P", 0.0543, 0.3501, 0.8285], ["P", 0.3426, 0.3603, 0.9589], ["P", 0.8389, 0.3882, 0.4396], ["O", 0.0304, 0.4258, 0.9352], ["O", 0.3151, 0.7113, 0.4466], ["O", 0.5576, 0.4977, 0.9327], ["P", 0.5293, 0.3436, 0.5072], ["O", 0.9694, 0.3909, 0.427], ["O", 0.478, 0.1741, 0.4489], ["O", 0.4037, 0.4148, 0.6084], ["O", 0.6473, 0.1089, 0.4059], ["O", 0.627, 0.0983, 0.83], ["O", 0.202, 0.0276, 0.7645], ["O", 0.6442, 0.9677, 0.8893], ["P", 0.5479, 0.0807, 0.6353], ["O", 0.3994, 0.3393, 0.4939], ["O", 0.2791, 0.0834, 0.4676], ["O", 0.1144, 0.9656, 0.7032], ["O", 0.798, 0.2573, 0.4406], ["O", 0.9195, 0.6266, 0.6789], ["O", 0.4603, 0.3328, 0.9813], ["O", 0.4474, 0.0679, 0.6664], ["P", 0.4038, 0.0644, 0.4605], ["P", 0.6114, 0.6092, 0.9433], ["O", 0.7652, 0.4653, 0.4157], ["P", 0.238, 0.9688, 0.8043], ["O", 0.7945, 0.2974, 0.5368], ["O", 0.7138, 0.2975, 0.8359], ["O", 0.3136, 0.4925, 0.9626], ["P", 0.8783, 0.3812, 0.5216], ["O", 0.0868, 0.6888, 0.6378], ["O", 0.6453, 0.1566, 0.9906], ["Si", 0.9566, 0.6237, 0.5475], ["O", 0.6522, 0.6406, 0.5722], ["O", 0.888, 0.5808, 0.8987], ["O", 0.3207, 0.8906, 0.7203], ["O", 0.2456, 0.2834, 0.973], ["O", 0.0677, 0.3946, 0.7907], ["Si", 0.0828, 0.0877, 0.9405], ["O", 0.1698, 0.0505, 0.832], ["O", 0.862, 0.7151, 0.5675], ["O", 0.851, 0.3471, 0.8937], ["O", 0.7042, 0.8487, 0.5907], ["O", 0.5617, 0.3883, 0.6623], ["O", 0.9094, 0.8862, 0.6897], ["O", 0.0309, 0.4442, 0.8605], ["O", 0.3364, 0.1518, 0.8729], ["O", 0.008, 0.3353, 0.5149], ["O", 0.611, 0.3355, 0.4723], ["O", 0.8804, 0.4951, 0.6212], ["O", 0.8487, 0.3768, 0.9805], ["O", 0.2559, 0.5736, 0.6111], ["Si", 0.5284, 0.6662, 0.5404], ["O", 0.5611, 0.8061, 0.4529], ["O", 0.8599, 0.8165, 0.9075], ["O", 0.8036, 0.1194, 0.8713], ["P", 0.6175, 0.4959, 0.7613], ["P", 0.5822, 0.0911, 0.5145], ["O", 0.7115, 0.5987, 0.9743], ["Si", 0.1989, 0.1547, 0.8628], ["O", 0.1344, 0.5796, 0.4122], ["P", 0.1072, 0.2772, 0.5456], ["O", 0.2703, 0.5166, 0.4757], ["O", 0.2828, 0.4621, 0.5502], ["O", 0.0692, 0.3065, 0.5838], ["O", 0.755, 0.7047, 0.4474], ["Si", 0.8307, 0.2569, 0.8594], ["O", 0.6295, 0.6635, 0.5046], ["O", 0.0542, 0.6664, 0.783], ["Si", 0.3223, 0.3918, 0.4582], ["O", 0.2155, 0.7832, 0.5875], ["O", 0.3708, 0.3366, 0.9162]]}, "definitions": "The barrier for holes is the channel's valence edge less the insulator's, and that for electrons is the insulator's conduction edge less the channel's. By our own rule, the glass's valence edge passes over one filled level for every 20 anions, which in oxides usually puts it 0.2 to 0.7 eV under the highest, and with nitrogen can put it further. Its conduction edge passes over up to as many empty levels that are spread over fewer than ten atoms.", "notes_on_the_results": {"why_null": "Most of this design's stacks have no gap, so charge can cross their interfaces and pin the line-up. The mean barriers are left null, as are those of each stack with no gap."}, "run_times": ["r²SCAN and HSE06 on the channel's crystal in our DFT code (8 atoms): 44 s on 16 vCPUs (Intel Xeon).", "melt, quench and vibrations of the glass with PET-MAD, 6 runs (114 atoms): 2,326 to 2,442 s each on 4 vCPUs (AMD EPYC).", "r²SCAN relaxation of the glass in our DFT code, 5 runs (114 atoms): 423 to 877 s each on 16 vCPUs (AMD EPYC, Intel Xeon).", "levels of the glass in our DFT code, once with HSE06 and twice with dielectric-dependent PBE0, 5 runs (114 atoms): 280 to 1,039 s each on 16 vCPUs (AMD EPYC, Intel Xeon).", "r²SCAN relaxation of the glass in our DFT code, with no result: 3,830 s on 16 vCPUs (AMD EPYC).", "melt and quench of the insulator on the channel with PET-MAD, 10 runs (238 atoms): 823 to 1,501 s each on 16 vCPUs (AMD EPYC, Intel Xeon).", "r²SCAN relaxation of the stack in our DFT code, 10 runs (238 atoms): 347 to 619 s each on 16 vCPUs (AMD EPYC, Intel Xeon)."]}